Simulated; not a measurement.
{"formula": "Sr3ZnIn2", "space_group": "Cmmm", "property": "electric field gradients and quadrupole couplings", "method": {"name": "r²SCAN", "program": "dft", "known_error": "In our tests on 74 crystals, 83 quadrupole couplings of various elements lay typically 10% from the measured ones, and within 25% four times in five, though small ones can be far off."}, "notes": ["The gradients are for atoms at rest. Vzz is the tensor's principal value of largest size. A coupling is the size of eQVzz/h, for the isotope's tabulated quadrupole moment Q (Stone, IAEA, INDC(NDS)-0833, 2021). A site's number counts its element's sites in the structure's order.", "Spin–orbit coupling is left out, which can move the gradients at and beside In. In our tests it moved some heavy elements' by next to nothing, and Bi's in Bi₂Se₃ by over half."], "caution": "Some of these results are doubtful; see the notes after them.", "structure": {"cell": {"a": 5.682, "b": 17.04, "c": 3.986}, "sites": [["Sr", "2a", 0, 0, 0], ["Sr", "4i", 0, 0.3399, 0], ["Zn", "2c", 0.5, 0, 0.5], ["In", "4j", 0, 0.1721, 0.5]], "relaxed_in": "r²SCAN", "starting_structure": "a calculated one from the Alexandria database"}, "values": {"sites": {"Sr1": {"Vzz_1e21_V_per_m2": -1.03, "asymmetry": 0.51, "isotope": "87Sr", "quadrupole_coupling_size_MHz": 7.6, "highest_NQR_line_MHz": 1.24}, "Sr2": {"Vzz_1e21_V_per_m2": -0.2, "asymmetry": 0.47, "isotope": "87Sr", "quadrupole_coupling_size_MHz": 1.44, "highest_NQR_line_MHz": 0.236}, "Zn": {"Vzz_1e21_V_per_m2": -1.36, "asymmetry": 0.53, "isotope": "67Zn", "quadrupole_coupling_size_MHz": 4.02, "highest_NQR_line_MHz": 1.15}, "In": {"Vzz_1e21_V_per_m2": 1.03, "asymmetry": 0.46, "Vzz_axis": "along c", "isotope": "115In", "quadrupole_coupling_size_MHz": 19.3, "highest_NQR_line_MHz": 3.16}}}, "ground_state": {"method": "r²SCAN", "program": "dft", "energy_above_hull_meV_per_atom": 38, "magnetic_order": "none"}, "notes_on_the_results": {"notes": ["By Löwdin's projections, In's p orbital along the axis of Vzz holds 0.69 electrons, and the two across it 0.76 each on average. These counts move charge from anions to cations, so they compare only between sites with like neighbours, and to about 0.03 electron. In our tests an imbalance of under 0.2 electron followed the gradient poorly.", "At Sr1, Sr2 and Zn, a coarser mesh of k-points may change the gradient by up to a quarter, or by 0.04 × 10²¹ V/m² where it is small."]}, "run_times": {"this_property": ["r²SCAN single point with electric field gradients (6 atoms, 2,112 k-points): 16 s on 16 vCPUs (AMD EPYC).", "r²SCAN single point with electric field gradients (6 atoms, 972 k-points): 26 s on 4 vCPUs (AMD EPYC).", "r²SCAN single point (6 atoms, 432 k-points): 22 s on 4 vCPUs (AMD EPYC).", "Together these used 7.5 vCPU-minutes."]}}